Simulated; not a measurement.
{"formula": "FrTlS4", "space_group": "P1", "property": "electric field gradients and quadrupole couplings", "method": {"name": "r²SCAN+rVV10", "program": "dft", "known_error": "In our tests on 74 crystals, 83 quadrupole couplings of various elements lay typically 10% from the measured ones, and within 25% four times in five, though small ones can be far off."}, "notes": ["The gradients are for atoms at rest. Vzz is the tensor's principal value of largest size. A coupling is the size of eQVzz/h, for the isotope's tabulated quadrupole moment Q (Stone, IAEA, INDC(NDS)-0833, 2021). A site's number counts its element's sites in the structure's order.", "Spin–orbit coupling is left out, which can move the gradients at and beside Tl. In our tests it moved some heavy elements' by next to nothing, and Bi's in Bi₂Se₃ by over half.", "We haven't compared a gradient at Fr and Tl with measurement, so the known error doesn't cover it.", "The remaining notes are on the crystal's structure and ground state.", "Nearly all the compounds of Fr from which the hull is built are copies of like elements' compounds, so a missing competing phase is likelier than usual.", "The gap in r²SCAN+rVV10 is typically 20 to 30% too narrow, by our tests.", "With spin–orbit coupling a gap in r²SCAN+rVV10 is usually too narrow, so it needn't be nearer the real one than the gap without."], "caution": "The crystal's structure or ground state is in some doubt; see the notes after the results.", "values": {"sites": {"Fr": {"Vzz_1e21_V_per_m2": 9.02, "asymmetry": 0.76}, "Tl": {"Vzz_1e21_V_per_m2": -18.1, "asymmetry": 0.28}, "S1": {"Vzz_1e21_V_per_m2": -24.9, "asymmetry": 0.62, "Vzz_axis": "at 89° to its shortest bond (to S)", "isotope": "33S", "quadrupole_coupling_size_MHz": 41.8, "highest_NQR_line_MHz": 22.2}, "S2": {"Vzz_1e21_V_per_m2": -24.6, "asymmetry": 0.59, "Vzz_axis": "at 90° to its shortest bond (to S)", "isotope": "33S", "quadrupole_coupling_size_MHz": 41.3, "highest_NQR_line_MHz": 21.8}, "S3": {"Vzz_1e21_V_per_m2": 25.4, "asymmetry": 0.09, "Vzz_axis": "towards a neighbouring S", "isotope": "33S", "quadrupole_coupling_size_MHz": 42.6, "highest_NQR_line_MHz": 21.3}, "S4": {"Vzz_1e21_V_per_m2": 24.4, "asymmetry": 0.26, "Vzz_axis": "towards a neighbouring S", "isotope": "33S", "quadrupole_coupling_size_MHz": 40.9, "highest_NQR_line_MHz": 20.7}}}, "structure": {"cell": {"a": 5.028, "b": 5.548, "c": 6.681, "alpha": 82.13, "beta": 91.33, "gamma": 84.76}, "sites": [["Fr", "1a", 0, 0, 0], ["Tl", "1a", 0.0517, 0.3984, 0.4224], ["S", "1a", 0.4617, 0.4562, 0.8113], ["S", "1a", 0.4367, 0.7777, 0.6071], ["S", "1a", 0.5237, 0.5105, 0.1078], ["S", "1a", 0.8092, 0.8632, 0.5229]], "relaxed_in": "r²SCAN+rVV10", "starting_structure": "a guess, made by putting other elements into another crystal's structure, with its cell estimated from like compounds, by learned potentials and a fit to DFT's volumes"}, "ground_state": {"method": "r²SCAN+rVV10", "program": "dft", "energy_above_hull_meV_per_atom": 37, "magnetic_order": "none"}, "notes_on_the_results": {"notes": ["By Löwdin's projections, S1's p orbital along the axis of Vzz holds 1.84 electrons, and the two across it 1.18 each on average; S2's p orbital along the axis of Vzz holds 1.82 electrons, and the two across it 1.15 each on average; S3's p orbital along the axis of Vzz holds 1.03 electrons, and the two across it 1.77 each on average. These counts move charge from anions to cations, so they compare only between sites with like neighbours, and to about 0.03 electron. In our tests such counts followed large changes of a gradient, but not always those of about 10%.", "The remaining notes are on the crystal's structure and ground state.", "The crystal's relaxation moved far from the starting structure."]}, "run_times": {"this_property": ["r²SCAN+rVV10 single point with electric field gradients (6 atoms, 224 k-points): 14 s on 16 vCPUs (Intel Xeon).", "r²SCAN+rVV10 single point (6 atoms, 224 k-points): 19 s on 16 vCPUs (Intel Xeon).", "Together these used 8.8 vCPU-minutes."]}}